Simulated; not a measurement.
{"formula": "BaCu2SnSeS3", "space_group": "P1", "property": "dielectric response", "method": {"name": "r²SCAN perturbation theory for the field, and r²SCAN+rVV10 finite displacements for the vibrations, at 0 K", "program": "dft", "known_error": "In our tests against measurements, in r²SCAN, electronic permittivities over 5, in transition metals' compounds, were typically 16% too high (12 crystals), and static ones under 20 in those compounds were 13% off (10, mostly measured at room temperature)."}, "notes": ["In our tests on crystals that have gaps under 1.5 eV and no Pb or Bi, the electronic permittivity was up to 40% off.", "Our six compounds of Cu had electronic permittivities 15 to 38% too high.", "The indices and the reflectance, at normal incidence, hold well below the gap and above the vibrations, and the polarisability is by Clausius and Mossotti's relation. A single permittivity is a mean over directions, and the single index and the reflectance follow from the mean electronic permittivity. The principal indices are listed lowest first, and the birefringence is their spread.", "Tensors have x along a and y in the plane of a and b, and a Born tensor is that of the atom at its site's listed position, with a row for each direction of the field. An element's sites are numbered in the structure's order.", "The listed frequencies are harmonic, at Γ and transverse, with each degenerate set given once. Stability away from Γ wasn't calculated.", "The static permittivity is for a cell that keeps its shape, so it leaves out any part from a piezoelectric strain.", "The values leave out spin–orbit coupling.", "The remaining notes are on the crystal's structure and ground state.", "r²SCAN+rVV10 puts Cu's and Ag's filled d levels too high, so such a compound's gap is typically 0.6 to 1.1 eV too narrow, and can close."], "caution": "Some of these results are doubtful; see the notes after them.", "values": {"static_permittivity": 10.7, "electronic_permittivity": 7.03, "ionic_permittivity": 3.66, "refractive_index": 2.65, "principal_refractive_indices": [2.338, 2.701, 2.887], "birefringence": 0.549, "reflectance_below_the_gap": 0.205, "electronic_polarisability_Å3_per_formula_unit": 30.9, "static_permittivity_tensor": [[11.2, 0.23, 0.2], [0.23, 9.91, 0.39], [0.2, 0.39, 11.0]], "electronic_permittivity_tensor": [[7.42, 0.43, 0.24], [0.43, 5.89, 0.93], [0.24, 0.93, 7.79]], "born_charges_e": [{"site": "Ba", "mean": 2.75, "tensor": [[2.71, -0.16, -0.31], [-0.22, 2.97, -0.25], [-0.26, -0.3, 2.56]]}, {"site": "Cu1", "mean": 0.51, "tensor": [[0.69, 0.26, -0.06], [0.06, 0.19, 0.13], [-0.38, 0.04, 0.63]]}, {"site": "Cu2", "mean": 0.56, "tensor": [[0.83, 0.11, -0.36], [0.21, 0.32, 0.05], [0.04, 0.11, 0.53]]}, {"site": "Sn", "mean": 3.11, "tensor": [[3.37, -0.56, 0.17], [-0.25, 2.9, 0.23], [0, 0.39, 3.07]]}, {"site": "Se", "mean": -1.75, "tensor": [[-1.66, 0.36, 0.15], [0.11, -1.56, -0.19], [0.3, 0.11, -2.02]]}, {"site": "S1", "mean": -1.62, "tensor": [[-1.59, 0.2, 0.17], [0.33, -1.23, 0.03], [0.28, -0.05, -2.05]]}, {"site": "S2", "mean": -1.91, "tensor": [[-2.21, -0.17, -0.02], [-0.01, -2.01, 0.16], [-0.08, -0.23, -1.5]]}, {"site": "S3", "mean": -1.65, "tensor": [[-2.14, -0.05, 0.28], [-0.22, -1.58, -0.14], [0.11, -0.06, -1.23]]}], "infrared_active_frequencies_cm-1": [47, 55, 65, 76, 83, 89, 100, 130, 136, 143, 147, 159, 175, 202, 233, 284, 299, 309, 324, 347, 371], "permittivity_that_each_adds": [0.18, 0.27, 0.01, 0.09, 0.13, 0.17, 0.13, 0.11, 0.37, 0.27, 0.04, 0.34, 0.71, 0.09, 0.15, 0.04, 0.25, 0.1, 0.06, 0.13, 0.03], "other_optical_frequencies_cm-1": [], "highest_polar_longitudinal_frequency_cm-1": 375}, "structure": {"cell": {"a": 6.273, "b": 6.442, "c": 6.338, "alpha": 60.68, "beta": 60.45, "gamma": 79.04}, "sites": [["Ba", "1a", 0, 0, 0], ["Cu", "1a", 0.1981, 0.6132, 0.6552], ["Cu", "1a", 0.7738, 0.3732, 0.4918], ["Sn", "1a", 0.4936, 0.4932, 0.0094], ["Se", "1a", 0.4927, 0.8483, 0.5853], ["S", "1a", 0.1379, 0.4909, 0.4174], ["S", "1a", 0.5048, 0.1598, 0.9288], ["S", "1a", 0.8502, 0.4955, 0.0648]], "relaxed_in": "r²SCAN+rVV10", "starting_structure": "a calculated one from the Open Quantum Materials Database"}, "ground_state": {"method": "r²SCAN+rVV10", "program": "dft", "energy_above_hull_meV_per_atom": 34, "magnetic_order": "none"}, "notes_on_the_results": {"notes": ["The least direct gap is only 1.12 eV in r²SCAN+rVV10, whose gaps are usually too narrow, so the electronic permittivity and the figures that grow with it may be too large. In our tests r²SCAN's ε∞ was 7% above measurement in GaAs, but 29% in Cu₂O, whose band edge has d states.", "Of the 3.66 that the ions add to the mean permittivity, 0.71 comes from the vibration at 175 cm⁻¹ (kinetic energy 80% S), 0.37 from that at 136 cm⁻¹ (48% Se, 29% Ba and 19% S) and 0.34 from that at 159 cm⁻¹ (80% S). The lowest vibration that adds 0.1 or more is at 47 cm⁻¹ (49% Ba and 26% Cu), and adds 0.18. The polar vibrations' mean frequency, weighted by what each adds and taken over inverse squares, is 105 cm⁻¹.", "The lowest optical vibration's kinetic energy is 49% Ba and 26% Cu, and the highest one's 86% S.", "The remaining notes are on the crystal's structure and ground state.", "The crystal's relaxation moved far from the starting structure."]}, "run_times": {"this_property": ["r²SCAN+rVV10 finite-difference Γ-point phonons with their ground state (8 atoms, 5×5×5 k-mesh): 3.3 min on 16 vCPUs (AMD EPYC).", "r²SCAN DFPT permittivity and Born charges with their ground state (8 atoms, 5×5×5 k-mesh, further k-points of its own for the field's response): 1.9 min on 16 vCPUs (AMD EPYC).", "Together these used 82 vCPU-minutes."]}}